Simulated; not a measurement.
{"formula": "CdIn4As4Se", "space_group": "R3m", "property": "point defect", "of": {"defect": "Cd vacancy"}, "method": {"name": "DD-RSH-CAM supercell at one k-point, with the atoms held where r²SCAN+rVV10 left them after a search in PBEsol, and corrected for its size, with a higher spin's energy counted from its closed shell's by a second code", "program": "VASP 6.6.1, with our DFT code for the band gap and the permittivities, our DFT code for the step to the valence-band top, our DFT code for the energy of a higher spin against its closed shell, and pydefect 0.10.1 for the correction", "known_error": "This sort of defect wasn't checked systematically, but donors' levels deeper than 0.1 eV were 0.4 eV from measured ones on average, and anion vacancies' 0.2 eV. Any check of this hybrid's levels against measurement, here or in the notes, used r²SCAN's step from the supercell's highest filled level to the valence-band top. None was repeated with the hybrid's own step, which is used here. That step is calculated in our DFT code, and is taken to be the same in VASP. None of those checks against measurement had a state whose energy was counted from its closed shell's by a second code, as one is here."}, "notes": ["Those differ slightly, which adds to the error of any difference between the runs, and can by itself fail a check."], "caution": "Some of these results are doubtful; see the notes after them.", "structure": {"cell": {"a": 4.299, "c": 52.852}, "sites": [["Cd", "3a", 0, 0, 0], ["In", "3a", 0, 0, 0.1983], ["In", "3a", 0, 0, 0.3986], ["In", "3a", 0, 0, 0.5978], ["In", "3a", 0, 0, 0.7984], ["As", "3a", 0, 0, 0.049], ["As", "3a", 0, 0, 0.2484], ["As", "3a", 0, 0, 0.4488], ["As", "3a", 0, 0, 0.8486], ["Se", "3a", 0, 0, 0.6474]], "relaxed_in": "r²SCAN+rVV10", "starting_structure": "a calculated one, made by putting other elements into a structure from the Materials Project or the Crystallography Open Database and relaxing it with the learned potential PET-OMat"}, "values": {"host_band_gap_eV": 0.53, "stable_charges": [0, -1, -2], "transition_levels": [{"charges": "0/-1", "above_valence_band_eV": null, "below_conduction_band_eV": null}, {"charges": "-1/-2", "above_valence_band_eV": null, "below_conduction_band_eV": null}]}, "ground_state": {"method": "r²SCAN+rVV10", "program": "our DFT code", "energy_above_hull_meV_per_atom": 8, "magnetic_order": "none"}, "notes_on_the_results": {"notes": ["Charges from +2 to −2 were calculated, in a supercell of 70 atoms whose images lie 11.4 Å apart. There, at one mean-value k-point, away from Γ, VASP relaxed 21 defect structures with PBEsol, and then, with r²SCAN+rVV10, the best at each charge that the defect held. A relaxation stops, often at its first step in the second functional, once it is predicted to gain under 4 meV more in the first or 8 meV in the second, and that gain is counted. One that runs out of steps may have up to 50 meV left. The size correction (after Kumagai and Oba) uses a static permittivity of 12.9 to 13.0 by axis, from our DFT code's perturbation theory with r²SCAN. That functional gives this crystal a direct gap of only 0.16 eV, so the permittivity is a rough one, from a coarse k-mesh that avoids the points of high symmetry.", "VASP then ran DD-RSH-CAM on three of the defect's structures and on the perfect cell, with the atoms held. Those are the states that were stable in r²SCAN or might become so, and the hybrid hasn't tested any other charge. The valence-band top is the perfect cell's highest level, moved by DD-RSH-CAM's own step from its k-point to the true top, and the gap of 0.5 eV is DD-RSH-CAM's by our DFT code. The step from the perfect cell's highest filled level to the valence-band top is 0.23 eV, by two DD-RSH-CAM runs in our DFT code on r²SCAN+rVV10's structures: the perfect supercell at its one k-point, and the crystal's own cell on a k-mesh. Having only one k-point shifts that level, usually downwards through the exact exchange, and counting the step from it cancels that error. DD-RSH-CAM's share of exact exchange falls from 100% at short range to 8% at long range, which is the inverse of the crystal's electronic permittivity, and is half way between at 0.4 Å.", "A carrier is widely spread in the hybrid. In so small a cell its exchange with itself and the size correction then make its level too deep, so that isn't settled. In our tests such acceptors came out 0.15 to 0.35 eV deeper than measured.", "As the Fermi level rises through the gap, the defect's charge goes from 0 to −1, then −2. (0/−1) isn't settled, and came out 0.16 eV above the valence-band top and 0.37 eV below the conduction-band bottom. (−1/−2) isn't settled, and came out 0.30 eV above the valence-band top and 0.22 eV below the conduction-band bottom. No positive state was found to be stable in the gap.", "Counting from the valence-band top, the study from r²SCAN+rVV10's energies, in HSE06's gap of 0.4 eV, has (0/−1) not settled; (−1/−2) at 0.12 eV. That puts (−1/−2) 0.32 eV below HSE06's conduction-band bottom.", "At a charge of −2, its nearest As (at first 2.59 Å away) moves about 0.4 Å inwards, and its 3 nearest Se (at first 2.68 Å away) move about 0.25 Å inwards. At a charge of −1, with one unpaired electron and 74% of the atoms' spin on seven As, its nearest As (at first 2.59 Å away) moves about 0.4 Å inwards, and its 3 nearest Se (at first 2.68 Å away) move about 0.25 Å inwards. At a charge of 0, with two unpaired electrons and 38% of the atoms' spin on one As, its nearest As (at first 2.59 Å away) moves about 0.05 Å outwards, and its 3 nearest Se (at first 2.68 Å away) move about 0.25 Å inwards.", "Where a closed shell's last filled and first empty orbitals lay close in energy and were at least partly localised, our DFT code relaxed it in r²SCAN+rVV10 both without spin and as a triplet. For the charge of 0, where they lay 0.21 eV apart, the triplet was then relaxed in VASP too, and there it lies 0.09 eV lower than the closed shell, and so takes its place. So the spin at 0 is unsure in r²SCAN+rVV10. Our DFT code then ran DD-RSH-CAM on both spins, each held at its own structure in r²SCAN+rVV10. The higher spin's energy is VASP's for the closed shell plus our DFT code's difference, and its atoms' spins are our DFT code's, by Hirshfeld's partition. In DD-RSH-CAM the triplet at 0 is 0.21 eV lower than the closed shell, and takes its place. No state with opposed spins and no net moment was sought.", "At a charge of 0 a carrier has a wide orbital, which in so small a cell gains up to 0.12 eV too much by exchange with itself, so it may be bound that much less.", "At a charge of 0 or above, the vacancy's holes can bond the anions around it in many ways. So further starting structures brought those anions together, or moved one towards the empty site. The most promising new structures, if any, were also relaxed in r²SCAN+rVV10, and count where it finds them clearly lower. A still lower one isn't ruled out. That near the conduction-band bottom, and at so high a charge, (−1/−2) may not lie in the gap at all, given the error of the correction for the cell's size.", "Each charge's spin was chosen at a k-point that splits degenerate levels, and in PBEsol unless another came close there or a triplet was run as above, so a higher one may be the true one.", "The remaining notes are on the crystal's structure and ground state.", "In r²SCAN+rVV10, a gap as narrow as this crystal's is often half the real one, or less."]}, "run_times": {"this_property": ["Our DFT code, r²SCAN DFPT permittivity and Born charges with their ground state (10 atoms, 169 k-points, 800-point k-mesh for the density and further k-points of its own for the field's response): 3.1 min on 16 vCPUs (AMD EPYC).", "Our DFT code, RPA@r²SCAN dielectric matrix at one q-point with its ground state (10 atoms, 4 k-points, 1,176 empty bands, 150 eV screening cutoff): 16 s on 16 vCPUs (AMD EPYC).", "Our DFT code, DD-RSH-CAM single point (10 atoms, 64 k-points): 58 s on 16 vCPUs (AMD EPYC).", "Our DFT code, DD-RSH-CAM's screened stand-in single point with band energies (10 atoms, 64 k-points, bands at 3 k-points): 85 s on 16 vCPUs (AMD EPYC).", "Our DFT code, r²SCAN single point, 2 runs (10 atoms): 9 s (49 k-points) and 22 s (169 k-points) on 4 vCPUs (AMD EPYC).", "Our DFT code, r²SCAN single point with band energies, 3 runs (10 atoms, 100 k-points): from 14 s (bands at 8 k-points) to 24 s (bands at 55 k-points) on 4 vCPUs (AMD EPYC), summing to 55 s.", "Our DFT code, HSE06 single point (10 atoms, 64 k-points): 96 s on 16 vCPUs (Intel Xeon).", "Our DFT code, HSE06 single point with band energies (10 atoms, 64 k-points, bands at 3 k-points): 1.9 min on 16 vCPUs (Intel Xeon 6975P-C).", "Our DFT code, r²SCAN single point with band energies (10 atoms, 100 k-points, bands at 4 k-points): 31 s on 4 vCPUs (Intel Xeon Platinum 8124M).", "Our DFT code, r²SCAN DFPT permittivity and Born charges with their ground state (10 atoms, 25 k-points): 6.9 min on 4 vCPUs (AMD EPYC).", "Our DFT code, r²SCAN DFPT Γ-point phonons with their ground state (10 atoms, 25 k-points): 43 min on 4 vCPUs (Intel Xeon Platinum 8488C).", "pydefect, finite-size charge corrections, 21 runs: 2 to 4 s each on 4 vCPUs, summing to 56 s.", "Our DFT code, r²SCAN+rVV10 relaxation of a supercell's atoms, to compare its spins (69 atoms, 1 k-point, 1 step): 2.4 min on 4 vCPUs (Intel Xeon).", "Our DFT code, r²SCAN+rVV10 relaxation of a supercell's atoms, to compare its spins (69 atoms, 1 k-point, spin-polarised, 4 steps): 4.6 min on 16 vCPUs (Intel Xeon).", "Our DFT code, DD-RSH-CAM single point of a supercell, to compare its spins, 2 runs (69 atoms, 1 k-point): 4.1 min and 7.2 min (spin-polarised) on 4 vCPUs (Intel Xeon).", "Our DFT code, DD-RSH-CAM single point of the perfect supercell for the step to the valence-band top (70 atoms, 1 k-point): 31 s on 16 vCPUs (Intel Xeon).", "Our DFT code, DD-RSH-CAM single point with band edges for the step to the valence-band top (10 atoms, 98 k-points): 26 s on 16 vCPUs (Intel Xeon).", "Its runs, timed or not, include those on the perfect crystal, and the semilocal search for the defect's structures."]}}